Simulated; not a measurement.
{"formula": "LaMnCuSi2", "space_group": "I-4m2", "property": "magnetic ground state among collinear orders", "method": {"name": "r²SCAN", "program": "dft", "known_error": "On metals of V to Ni other than oxides and halides in our tests, it told rightly whether a magnet has a net moment or is an antiferromagnet in 82 of 96, made strong magnets' net moments 14% too large on average, and gave moments to 13 of 22 that have no magnetic order. Its competing phases and elements may have used any of our builds. Put on one zero, their energies agreed within 0.13 meV per atom in nine of ten, but about one magnetic run in fifty ended in another state."}, "notes": ["The moments are spins alone, and a site's is that within a sphere whose radius is about 0.4 of its atom's shortest bond.", "Moments that are too large can reverse the polarisation's sign, as they do in iron.", "In our tests r²SCAN made most magnetic metals' net moments too large, a few by over half. A weak moment can be several times too large, and even a large one may not be real."], "caution": "Some of these results are doubtful; see the notes after them.", "values": {"magnetic_order": "ferromagnetic", "kind_of_order_is_decided_in_this_method": true, "net_moment_μB_per_formula_unit": 3.92, "magnetisation_T": 0.51, "site_moments_μB": {"La": 0.06, "Mn": 3.56, "Cu": 0.05, "Si": -0.05}, "spin_polarisation_at_fermi_level_percent": -32, "list_of_orders": [{"order": "parallel spins", "energy_meV_per_magnetic_atom": 0}, {"order": "spins opposed in half of the Mn–Mn pairs at 4.18 Å and 1/3 at 5.91 Å", "energy_meV_per_magnetic_atom": 52}, {"order": "spins opposed in all of the Mn–Mn pairs at 4.18 Å and 1/3 at 5.91 Å", "energy_meV_per_magnetic_atom": 52}, {"order": "spins opposed in half of the Mn–Mn pairs at 4.18 Å and 2/3 at 5.91 Å", "energy_meV_per_magnetic_atom": 107}]}, "structure": {"cell": {"a": 4.176, "c": 10.239}, "sites": [["La", "2a", 0, 0, 0], ["Mn", "2c", 0, 0.5, 0.25], ["Cu", "2d", 0, 0.5, 0.75], ["Si", "4e", 0, 0, 0.3796]], "relaxed_in": "r²SCAN", "starting_structure": "a calculated one from the Open Quantum Materials Database"}, "ground_state": {"method": "r²SCAN", "program": "dft", "energy_above_hull_meV_per_atom": 22}, "notes_on_the_results": {"notes": ["By their coarse meshes of k-points, the list's energies can be several meV off.", "The polarisation is averaged over about 0.1 eV, and is negative since it favours the minority spin.", "This is the lowest state found from five collinear starts. The list's distances and energies, per Mn, are from rougher runs with fewer k-points, on the structure relaxed from parallel spins. With the two compared states relaxed and with the full k-points, the best other state (spins opposed in all of the pairs at 4.18 Å and 1/3 at 5.91 Å) lies 50 meV per Mn higher. The list leaves out further states, from +137 up."]}}